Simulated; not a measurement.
{"formula": "YScNi2B2C2", "space_group": "P4mm", "property": "orbital make-up of the electronic states", "method": {"name": "r²SCAN, with Löwdin's projections of the states", "program": "our DFT code", "known_error": "In our tests on 61 crystals, our DFT code and VASP agreed within 0.05 eV on a centre and 1 point on a share nine times in ten, but another choice of orbitals often changes a share by 10 to 60% of itself, and typically moves a centre by 0.1 eV, or by 0.3 for an early metal's d and 0.7 for a metal's p."}, "notes": ["Our DFT code projects the states on free atoms' orbitals, made orthogonal by Löwdin's method, and our own script averages over energy, so counts and shares are approximate.", "A shell's centre is the mean energy of the middle 80% of its filled states, over all its element's atoms, and its marks are the means around their 10% and 90% points. Its count includes its share of the bonds, so a formally empty shell has one too.", "Energies are from the Fermi level, and states are counted down to −12 eV, or −17 for Y 4d, Sc 3d, B 2p and C 2p. A shell may have gaps between its marks, so its centre is a mean and needn't be a level. Weight in a distant band can pull a mark far out, and the centre too.", "Densities of states are of both spins, and are converged to about 5%, except beside narrow peaks and in dips. Those at the Fermi level are averaged over about 0.1 eV, so beside a steep edge they take in its tail.", "The rest of the states lies in shells that aren't named, such as most elements' outer s, or in no orbital, as between the atoms. Most metals' empty p shells aren't projected on, so their neighbours' counts and shares take in part of that weight.", "The d shells of Y and Sc are wide enough to take in part of the neighbours' states, so their weight in the filled states and at the Fermi level can be too high."], "structure": {"cell": {"a": 3.484, "c": 7.492}, "sites": [["Y", "1a", 0, 0, 0], ["Sc", "1b", 0.5, 0.5, 0.317], ["Ni", "2c", 0.5, 0, 0.6598], ["B", "1a", 0, 0, 0.515], ["B", "1b", 0.5, 0.5, 0.8139], ["C", "1a", 0, 0, 0.3174], ["C", "1b", 0.5, 0.5, 0.0139]], "relaxed_in": "r²SCAN", "starting_structure": "a calculated one from the Open Quantum Materials Database"}, "values": {"filled_shells": {"Y 4d": {"electrons_per_atom": 2.0, "centre_eV": null, "lower_mark_eV": null, "upper_mark_eV": -1.0}, "Sc 3d": {"electrons_per_atom": 1.6, "centre_eV": -2.73, "lower_mark_eV": null, "upper_mark_eV": -0.8}, "Ni 3d": {"electrons_per_atom": 8.8, "centre_eV": -2.44, "lower_mark_eV": -4.5, "upper_mark_eV": -1.2}, "B 2p": {"electrons_per_atom": 2.6, "centre_eV": null, "lower_mark_eV": null, "upper_mark_eV": -2.2}, "C 2p": {"electrons_per_atom": 3.3, "centre_eV": -2.95, "lower_mark_eV": -6.0, "upper_mark_eV": -1.1}}, "states_at_the_fermi_level_per_eV_per_atom": 0.17, "mean_states_per_eV_per_atom_in_ranges_from_the_fermi_level": {"−1.5 to 0 eV": 0.51, "−0.3 to 0 eV": 0.15, "0 to 0.3 eV": 0.19, "0 to 1.5 eV": 0.29}, "shares_at_the_fermi_level_percent": {"Ni 3d": 23, "Sc 3d": 19, "C 2p": 16, "B 2p": 16, "Y 4d": 15, "the rest": 11}, "states_at_the_fermi_level_per_eV_per_atom_of_its_element": {"Y 4d": 0.2, "Sc 3d": 0.25, "Ni 3d": 0.16, "B 2p": 0.11, "C 2p": 0.11}}, "ground_state": {"method": "r²SCAN", "program": "our DFT code", "energy_above_hull_meV_per_atom": 26, "magnetic_order": "none"}, "notes_on_the_results": {"notes": ["Part of Y 4d lies far down, among the s bands, which pull its lower mark down to −10.3 eV, and can pull its centre too, which comes out at −3.64 eV, so neither is given as a value.", "Part of B 2p lies far down, among the s bands, which pull its lower mark down to −9.2 eV, and can pull its centre too, which comes out at −4.77 eV, so neither is given as a value.", "Part of Sc 3d lies far down, among the s bands, which pull its lower mark down to −8.0 eV, so that isn't given as a value.", "Within 1.5 eV of the Fermi level the density of states, per eV and atom and averaged over about 0.1 eV, is highest (1.72) at the lower end of that range. Within 1.5 eV of the Fermi level it is lowest (0.14) at −0.20 eV."]}, "run_times": {"this_property": ["Our DFT code, r²SCAN single point with density of states (8 atoms, 500 k-points, 3,249-point k-mesh for the density of states): 47 s on 4 vCPUs (AMD EPYC)."]}}